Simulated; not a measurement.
{"formula": "Mg2SnSiAs4", "space_group": "I-4", "property": "point defect", "of": {"defect": "P on Si's site"}, "method": {"name": "HSE06 supercell at one k-point, with the atoms held where r²SCAN+rVV10 left them after a search in PBEsol, and corrected for its size", "program": "VASP 6.6.1, with our DFT code for the band gap and the permittivities, and pydefect 0.10.1 for the correction"}, "notes": ["Charges from +1 to −3 were calculated, in a supercell of 48 atoms whose images lie 11.0 Å apart. There, at one mean-value k-point, away from Γ, VASP relaxed 20 defect structures with PBEsol, and then, with r²SCAN+rVV10, the best at each charge that the defect held. A relaxation stops, often at its first step in the second functional, once it is predicted to gain under 4 meV more in the first or 8 meV in the second, and that gain is counted. One that runs out of steps may have up to 50 meV left. The size correction (after Kumagai and Oba) uses a static permittivity of 11.3 to 11.8 by axis.", "Only the nearest neighbours are listed, so longer bonds may be left out.", "The remaining notes are on the crystal's structure and ground state.", "The gap in r²SCAN+rVV10 is typically 20 to 30% too narrow, by our tests."], "caution": "Some of these results are doubtful; see the notes after them.", "structure": {"cell": {"a": 5.979, "c": 11.294}, "sites": [["Mg", "2a", 0, 0, 0], ["Mg", "2c", 0, 0.5, 0.25], ["Sn", "2b", 0, 0, 0.5], ["Si", "2d", 0, 0.5, 0.75], ["As", "8g", 0.2297, 0.268, 0.8665]], "relaxed_in": "r²SCAN+rVV10", "starting_structure": "a calculated one from the Open Quantum Materials Database"}, "values": {"host_band_gap_eV": 1.89, "stable_charges": [1, 0, -1], "transition_levels": [{"charges": "+1/0", "above_valence_band_eV": 1.57, "below_conduction_band_eV": 0.33}, {"charges": "0/-1", "above_valence_band_eV": 1.65, "below_conduction_band_eV": 0.24}]}, "ground_state": {"method": "r²SCAN+rVV10", "program": "our DFT code", "energy_above_hull_meV_per_atom": 3, "magnetic_order": "none"}, "notes_on_the_results": {"notes": ["VASP then ran HSE06 on five of the defect's structures and on the perfect cell, with the atoms held. Those are the states that were stable in r²SCAN or might become so, and the hybrid hasn't tested any other charge. The valence-band top is the perfect cell's highest level, moved by r²SCAN's step from its k-point to the true top, and the gap of 1.9 eV is HSE06's by our DFT code. These values leave out spin–orbit coupling, which narrows the ground state's gap by 0.06 eV.", "As the Fermi level rises through the gap, the defect's charge goes from +1 to 0, then −1. (+1/0) lies 1.57 eV above the valence-band top and 0.33 eV below the conduction-band bottom. (0/−1) lies 1.65 eV above the valence-band top and 0.24 eV below the conduction-band bottom.", "Counting from the valence-band top, the study from r²SCAN+rVV10's energies, in the same gap, has (+1/0) at 1.41 eV; (0/−1) at 1.57 eV.", "At a charge of +1, it has 4 As at 2.32 Å, where Si had 4 As at 2.35 Å. At a charge of 0, with one unpaired electron and 75% of the atoms' spin on one P and four As, it has 4 As at 2.39 Å, where Si had 4 As at 2.35 Å. At a charge of −1, it has 3 As at 2.33 Å, where Si had 4 As at 2.35 Å (of which 1 As is now 3.57 Å away), and lies 1.5 Å off the site.", "At a charge of −3 at least one starting structure didn't settle, or rearranged the whole cell, and is left out.", "The charge 0 is stable by only 0.04 eV, which is within this method's error, so it may not be stable at all."], "on_the_method": {"known_error": "Twenty donors' levels were 0.13 eV from measured ones on average, but the eight deeper than 0.1 eV were 0.3 off and the worst 1.2."}}, "run_times": {"this_property": ["Our DFT code, r²SCAN single point, 2 runs (8 atoms): 8 s (4×4×4 k-mesh) and 13 s (200 k-points) on 4 vCPUs (AMD EPYC).", "Our DFT code, r²SCAN single point with band energies, 2 runs (8 atoms, 4×4×4 k-mesh): 10 s (bands at 18 k-points) and 19 s (bands at 62 k-points) on 4 vCPUs (AMD EPYC).", "Our DFT code, HSE06 single point with band energies (8 atoms, 4×4×4 k-mesh, bands at 3 k-points): 59 s on 16 vCPUs (AMD EPYC).", "Our DFT code, r²SCAN single point with band energies (8 atoms, 5×5×5 k-mesh, bands at 4 k-points): 9 s on 4 vCPUs (AMD EPYC).", "Our DFT code, r²SCAN DFPT Γ-point phonons, permittivity and Born charges with their ground state (8 atoms, 75 k-points, 7×7×7 k-mesh for the density and further k-points of its own for the field's response): 69 s on 16 vCPUs (AMD EPYC).", "pydefect, finite-size charge corrections, 28 runs: 2 to 3 s each on 4 vCPUs (AMD EPYC), summing to 57 s.", "Its runs, timed or not, include those on the perfect crystal, and the semilocal search for the defect's structures."]}}